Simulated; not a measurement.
{"formula": "AlF3", "space_group": "R-3c", "property": "point defect", "of": {"defect": "interstitial F"}, "method": {"name": "HSE06 supercell at one k-point, with the atoms relaxed from where r²SCAN left them after a search in PBEsol, and corrected for its size, with r²SCAN's changes of energy in a larger supercell of 152 atoms", "program": "VASP 6.6.1, with our DFT code for the band gap and the permittivities, and pydefect 0.10.1 for the correction", "known_error": "This sort of defect wasn't checked systematically, but donors' levels deeper than 0.1 eV were 0.3 eV from measured ones on average, and anion vacancies' 0.5 eV; those tests had no larger supercell and no relaxation in the hybrid."}, "notes": ["Charges from +1 to −1 were calculated, in a supercell of 64 atoms whose images lie 9.8 Å apart. There, at one mean-value k-point, away from Γ, VASP relaxed eleven defect structures with PBEsol, and then, with r²SCAN, the best at each charge that the defect held. A relaxation stops, often at its first step in the second functional, once it is predicted to gain under 4 meV more in the first or 8 meV in the second, and that gain is counted. One that runs out of steps may have up to 50 meV left. The size correction (after Kumagai and Oba) uses a static permittivity of 4.7 to 4.9 by axis.", "Each charge's spin was chosen in PBEsol, at a k-point that splits degenerate levels, so a higher one may be the true one. Only the nearest neighbours are listed, so longer bonds may be left out.", "The remaining notes are on the crystal's structure and ground state.", "The gap of a halide in r²SCAN is typically 25 to 35% too narrow, by our tests."], "caution": "Some of these results are doubtful; see the notes after them.", "structure": {"cell": {"a": 4.884, "c": 12.482}, "sites": [["Al", "6b", 0, 0, 0], ["F", "18e", 0.4136, 0, 0.25]], "relaxed_in": "r²SCAN", "starting_structure": "a measured one from the Crystallography Open Database"}, "values": {"host_band_gap_eV": 10.52, "stable_charges": [1, 0, -1], "transition_levels": [{"charges": "+1/0", "above_valence_band_eV": 1.06, "below_conduction_band_eV": 9.46}, {"charges": "0/-1", "above_valence_band_eV": 4.52, "below_conduction_band_eV": 6.0}], "capture_of_a_carrier": {"charge_before": 0, "captures": "electron", "zero_phonon_line_eV": 6.0, "relaxation_energy_eV": 2.59, "mean_phonon_energy_meV": 51, "huang_rhys_factor": 50.3, "classical_barrier_to_nonradiative_capture_eV": 1.13, "emission_peak_if_radiative_eV": 3.42, "emission_width_at_300_K_eV": 0.99}}, "ground_state": {"method": "r²SCAN", "program": "our DFT code", "energy_above_hull_meV_per_atom": 0, "magnetic_order": "none"}, "notes_on_the_results": {"notes": ["VASP then relaxed the perfect cell and three of the defect's structures in HSE06, on the same lattice. The perfect cell's atoms moved by up to 0.01 Å, which gained 0.01 eV, and the defect's structures were given the same moves beforehand. The valence-band top is the perfect cell's highest level, moved by r²SCAN's step from its k-point to the true top. The gap of 10.52 eV is HSE06's by our DFT code on r²SCAN's structure, plus the 0.01 eV by which relaxing widened it at the cell's k-point.", "With r²SCAN, VASP also relaxed the states that are stable or nearly so in a larger supercell, of 152 atoms whose images lie 12.5 Å apart, and corrected them likewise. That changed their energies by −0.01 eV at +1, −0.03 eV at 0 and +0.03 eV at −1. HSE06 wasn't run in that cell, and its energies at those charges are given the same changes.", "As the Fermi level rises through the gap, the defect's charge goes from +1 to 0, then −1. (+1/0) lies 1.06 eV above the valence-band top and 9.46 eV below the conduction-band bottom. (0/−1) lies 4.52 eV above the valence-band top and 6.00 eV below the conduction-band bottom.", "Counting from the valence-band top, the study from r²SCAN's energies, in HSE06's gap of 10.51 eV on r²SCAN's structure, has (+1/0) at 0.94 eV; (0/−1) at 4.67 eV.", "At a charge of −1, it has 2 Al at 1.86 to 1.90 Å and 3 F at 2.17 to 2.24 Å. At a charge of 0, with one unpaired electron and 84% of the atoms' spin on one F, it has 4 F at 2.06 to 2.51 Å. At a charge of +1, it has 1 F at 1.40 Å.", "The defect's own relaxation in HSE06 gained 0.50 eV at +1, 0.01 eV at 0 and 0.01 eV at −1.", "At a charge of 0 the defect can capture an electron from the conduction-band bottom, which frees 6.00 eV. The atoms then move, by 7.1 amu^½ Å in mass-weighted distance, and give 2.59 eV to phonons, so the emission peaks at 3.42 eV. Of that relaxation, 0.82 eV is the correction for the cell's size, mostly for the ions' polarisation beyond it. The motion and its forces are only those within the cell. By the forces that set off that motion, the phonons' mean energy is 51 meV, and so the Huang–Rhys factor is 50. That makes the band 0.86 eV wide at half its height in the cold, and 0.99 eV at 300 K. The two states' parabolas cross 1.1 eV up, which is the classical barrier to capture without light. Any error in HSE06's gap passes into these energies. Stiff modes rule the phonons' mean energy, so the Huang–Rhys factor is a lower bound. In our one test, HSE06 put the emission of C in GaN 0.6 eV too low.", "In the study in r²SCAN, the last hole at a charge of +1 is bound hardly more deeply, if at all, than one that traps itself in the perfect crystal, which gains 1.62 eV with its self-interaction avoided. So it may belong or pass to the host, and that charge may not be stable. HSE06 often makes so wide a gap too narrow, by a few tenths of an eV or, in the widest, by over 2 eV, so levels may lie further from one edge or both than is given, and one just inside the true gap may be missed."]}, "run_times": {"this_property": ["Our DFT code, r²SCAN single point (8 atoms, 5×5×5 k-mesh): 4 s on 4 vCPUs (AMD EPYC).", "Our DFT code, HSE06 single point with band energies (8 atoms, 4×4×4 k-mesh, bands at 1 k-point): 8 s on 16 vCPUs (AMD EPYC).", "Our DFT code, r²SCAN single point with band energies (8 atoms, 6×6×6 k-mesh, bands at 4 k-points): 4 s on 4 vCPUs (AMD EPYC).", "Our DFT code, r²SCAN DFPT Γ-point phonons, permittivity and Born charges with their ground state (8 atoms, 5×5×5 k-mesh, 5×5×5 k-mesh for the density and further k-points of its own for the field's response): 8 s on 16 vCPUs (AMD EPYC).", "pydefect, finite-size charge corrections, 17 runs: 2 to 3 s each on 4 vCPUs, summing to 38 s.", "Its runs, timed or not, include those on the perfect crystal, and the semilocal search for the defect's structures."]}}